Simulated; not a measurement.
{"formula": "MnPaSe3", "space_group": "Cmcm", "property": "refractive index and optical absorption", "method": {"name": "r²SCAN by independent particles, moved to HSE06's gap, without excitons, local fields, phonons or spin–orbit coupling", "program": "dft", "known_error": "In our test on PbTe, whose gap spin–orbit coupling nearly closes, this method falsely made it a solar cell of 28% efficiency."}, "notes": ["Spin–orbit coupling, which is left out, splits a partly filled f shell, and may change the gap and this spectrum markedly.", "HSE06 can hold up moments and open a false gap in a compound that is really a metal, as many with one d electron or a mixed valence are.", "The onsets share the error of HSE06's gap. We have no test on such magnets, and in our tests on four magnetic dioxides of actinides HSE06 missed the measured gap by 0.3 eV on average.", "Coordinates of k are in the reciprocal axes of the conventional cell.", "The remaining notes are on the crystal's structure and ground state.", "Few compounds of Pa have been made, so a missing competing phase is likelier than usual.", "A partly filled 5f shell has several states in r²SCAN, and a calculation can end in one that is up to 0.1 eV per atom above the lowest, with another gap and another ranking of the magnetic orders.", "r²SCAN puts the filled 5f levels of protactinium too high and the empty ones too low, so the real gap may be much wider than r²SCAN's.", "The ground state's two gaps alone don't show whether spin–orbit coupling has inverted the bands.", "With spin–orbit coupling a gap in r²SCAN is usually too narrow, unless the bands are inverted, so it needn't be nearer the real one than the gap without.", "r²SCAN can choose the wrong magnetic order, or give one to a crystal that really has none."], "caution": "Some of these results are doubtful; see the notes after them.", "values": {"refractive_index_at_long_wavelengths": 3.54, "electronic_permittivity": 12.6, "refractive_index_at_589_nm": 3.2, "refractive_index_at_589_nm_by_polarisation": {"along a": 2.42, "along b": 3.31, "along c": 3.73}, "birefringence_at_long_wavelengths": 0.976, "birefringence_at_589_nm": 1.316, "abbe_number": null, "onset_of_direct_absorption_at_1_per_μm_eV": 1.25, "onset_above_band_gap_eV": 0.2, "onset_of_direct_absorption_at_10_per_μm_eV": 1.27, "direct_absorption_at_589_nm_per_μm": 5.8, "efficiency_of_an_ideal_solar_cell_0.5_μm_thick_by_direct_absorption_percent": 25.9}, "structure": {"cell": {"a": 3.906, "b": 12.758, "c": 9.297}, "sites": [["Mn", "4a", 0, 0, 0], ["Pa", "4c", 0, 0.2496, 0.25], ["Se", "4c", 0, 0.9156, 0.25], ["Se", "8f", 0, 0.3558, 0.5594]], "relaxed_in": "r²SCAN", "starting_structure": "a calculated one, made by putting other elements into a structure from the Materials Project or the Crystallography Open Database and relaxing it with the learned potential PET-OMat"}, "ground_state": {"method": "r²SCAN", "program": "dft", "energy_above_hull_meV_per_atom": 0, "magnetic_order": "antiferromagnetic"}, "notes_on_the_results": {"notes": ["Spin–orbit coupling takes much of r²SCAN's gap, so this spectrum, which lacks it, may be far from the real one.", "Every transition is moved up by 0.85 eV, which makes the least direct gap 1.25 eV, as in HSE06. The band gap in HSE06 is 1.05 eV, and without phonons nothing is absorbed between the two.", "The transition across r²SCAN's least direct gap, at the zone-boundary point k = (0, 0, 0.5), is weak: its Kane energy 2|p|²/m is 0.37 eV, as a mean over polarisations (0.90 along a, 0.19 along b and 0.01 along c). That is summed over the 2 transitions within about 0.03 eV of the lowest. The first transition at that point whose mean Kane energy is 1 eV or more lies 2.38 eV higher. But absorption is strong just above that gap, so the transition across the least direct gap doesn't describe the edge.", "The polarisations' onsets lie close together: their spread, from where one reaches 1 per μm to where all do, is 0.02 eV.", "Up to 8 eV, the mean ε₂, smoothed by 0.1 eV, has peaks of 19 at 1.4 eV and 10 at 5.7 eV.", "Light of 589 nm lies above the direct gap, so the index there is the real part of a complex one, which we haven't tested and which can change fast with the wavelength. The mean index rises by 0.7333 from 656 to 486 nm, for an Abbe number of 3.0, which doesn't count, since the crystal absorbs at or near those wavelengths.", "Sunlight (AM1.5G) offers 45.6 mA/cm² above the band gap of 1.05 eV, of which a film 500 nm thick on a mirror, with no reflection at its front, absorbs 37.3 by direct transitions. With only the radiative loss of a perfect absorber with that gap, a film's efficiency would be 25.9%. That is as uncertain as the absorption near the edge.", "The shift exceeds the gap that it corrects, so the strength of the absorption near the edge is uncertain. Where that absorption is strong, the index is uncertain too, even at long wavelengths. In a magnet one shift for all transitions is crude, and those within an ion's own shell, which colour many such crystals, are missing. Its magnetic order, with its orbitals, has less symmetry than the given structure, and so adds to any difference between polarisations. Domains, or warmth, would average that part out. With Pa, spin–orbit coupling could lower the edge by anything from almost nothing to about 1.2 eV, and no value from this spectrum is corrected for that. If p, d or f levels of Pa form a band edge, spin–orbit coupling mixes them, which can brighten a weak or forbidden transition, though not one that parity forbids. r²SCAN misplaces the f levels of Pa, so the transitions from or to them are unreliable.", "The remaining notes are on the crystal's structure and ground state.", "The ground state's moments on protactinium are the spins alone, without the orbital moments that spin–orbit coupling brings. The real moments on protactinium, and their order, may be quite different, or they may vanish.", "In its magnetic order, a distortion shifts atoms by up to 0.01 Å, which is averaged out in the structure that is given."]}, "run_times": {"this_property": ["HSE06 single point with band energies, 2 runs (10 atoms, 48 k-points, bands at 1 k-point, spin-polarised): 5.9 to 20 min each on 16 vCPUs (AMD EPYC).", "PBEsol+U single point, 2 runs (10 atoms, 12 k-points, spin-polarised): 14 to 15 s each on 4 vCPUs (AMD EPYC).", "PBEsol+U search for the lowest filling of the orbitals (10 atoms, 12 k-points, spin-polarised, light settings): 3.1 min on 4 vCPUs (AMD EPYC).", "r²SCAN single point with independent-particle optics, 2 runs (10 atoms, 160 k-points, spin-polarised): 72 s (1 k-point for the optics, 47 empty bands) and 22 min (78 empty bands, k·p interpolation between the k-points) on 16 vCPUs (AMD EPYC).", "Together these used 13 vCPU-hours."]}}